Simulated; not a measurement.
{"film": "amorphous In–Zn oxide (In:Zn = 1:3)", "defect": "an oxygen vacancy", "method": "Plane-wave PAW DFT in VASP 6.6.1, with the potentials In_d, Ga_d_GW, Zn, O and H, at 450 eV, in a periodic amorphous cell of about 72 metal atoms, made self-consistent at the one k-point (¼, ¼, ¼). Each run begins with a rough one in PBEsol, which in a charged cell gives a BRMIX warning, as it starts from neutral atoms. Every run is a single point at a structure that r²SCAN relaxed in our DFT code, in a cell that a learned potential had quenched. A defect's structure is a minimum from a search about one site. It needn't be the lowest there, nor its charge the stable one. The cell has one defect for about 100 O, and a uniform background cancels any charge. Its O are matched to the perfect film's by the least movement, which also names any vacant site, and a distance from the defect is from the nearest of that site and its H. r²SCAN and LAK are meta-GGAs, and HSE06 is a screened hybrid. A quadrupole coupling, as NMR sees it, is C_Q = eQV_zz/h, where V_zz is the largest principal value in size of the electric field gradient at the nucleus, with the atoms at rest and no spin. η is that tensor's asymmetry, from 0 to 1, and near 1 the sign of C_Q means little. Q is 2.85783 for ²H, −25.58 for ¹⁷O, 772 for ¹¹⁵In, 107 for ⁷¹Ga and 122 for ⁶⁷Zn, in mb (Pyykkö, Mol. Phys. 116, 1328, 2018), the last good to 8%. The cores are frozen, so their polarisation is left out. The atoms described are any H, any hydroxyl's O, the nearest metal to any H on metal and, where electrons are trapped, the nearby metal or pair of metals whose spheres gain most s electrons in r²SCAN. Beside an H, those must also match the metals that hold the electrons in our DFT code. If that leaves no O or no metal, the most changed one is added, which is that within 4 Å whose 1s level the defect moves most, up or down. In, Ga and Zn count as bonded to O within 2.65, 2.35 and 2.5 Å, and to H within 2.45, 2.2 and 2.25, and H to O within 1.3.", "film's_making": "The film is modelled by 7 cubic, periodic and stoichiometric cells of 153 atoms, with no surface and no hydrogen of their own. A learned potential cooled each from a melt, at 30 K/ps from 1,900 to 700 K, at no pressure. Most compositions were cooled more slowly, but those like this one then tend to crystallise. 3 more of this film's cells were dropped for beginning to crystallise. r²SCAN relaxed the cells to zero pressure, though a cube keeps a shear stress of about 1 GPa, and aged them: it put a vacancy (neutral, and +2) or a proton at each O, or a hydride beside each metal atom, relaxed, undid that and relaxed again, and kept any form that was over 0.04 eV lower with no O–O or metal–metal bond. A wider search can still find lower ones. A sputtered or ALD film isn't made so, and its structure may differ.", "known_errors": "Against PySCF's r²SCAN with all electrons in 11 small molecules, the gradients at In, Ga and Zn were on average 10 to 12% too small with the usual potentials, and 2 to 4% with semicore ones, which free the next s and p shells. With either they were about 4% too small at O, and 3% too large at H. In four cells of amorphous InGaZnO₄, semicore potentials raised In's by 10%, Ga's by 9% and Zn's by 4%. No value here is corrected for that. In five defects' cells with the usual potentials, a cutoff of 600 eV or four k-points moved an element's in r²SCAN by under 1% on average. No larger cell was tried, and no second code has repeated a film.", "lab_check": "Against seven measured couplings of Zn, Ga and O in crystalline oxides and hydroxides, r²SCAN's median miss was 20%, which misses our bar of 15%, LAK's 20% and HSE06's 18%. r²SCAN's were 20 to 26% too small at three Ga, 43% at the one Zn, and up to 17% too large at three O. With semicore potentials, which we tried afterwards, its median miss was 18%. We found none at In or H, or in a film.", "series": "Quadrupole couplings: oxygen vacancies in amorphous In–Zn oxide (In:Zn = 1:3)", "cell": {"name": "cell 7, site 83", "atoms_with_no_defect": "In18 Zn54 O81", "side_Å": 12.42, "film's_density_g/cm³": 6.03}, "charge": "+2", "metals_about_the_vacant_site_in_the_perfect_film": "InZn3", "atoms_within_4_Å_of_the_defect_or_described_below,_by_their_numbers_in_this_cell,_xyz_in_Å": "the vacant site: 0.00 0.00 0.00; Zn 33: 1.84 1.18 0.89; In 0: -2.29 0.33 0.59; Zn 66: 0.83 1.05 -2.13; O 138: -2.20 -1.23 -0.76; Zn 55: -0.66 -1.92 -1.73; O 77: 2.13 1.53 -0.86; Zn 37: 1.68 -2.10 1.02; O 76: -1.68 2.32 0.50; O 86: 0.29 -0.64 -2.85; O 135: 0.51 -2.90 -0.45; O 145: 2.37 -0.35 1.90; O 93: -1.69 0.33 2.55; O 129: -0.86 1.88 -2.58; O 103: 1.19 2.12 2.43; O 101: 0.42 -2.33 2.56; Zn 23: -0.74 2.30 2.62; Zn 41: -1.91 2.89 -1.33; Zn 46: -1.51 0.23 -3.49; Zn 21: -1.05 -1.14 3.62", "nuclei": [{"nucleus": "¹⁷O of atom 77", "is": "the most changed O within 4 Å", "neighbours_(and_how_many_O_each_metal_has)": "Zn at 1.81 Å (3 O), Zn at 1.88 Å (4 O), Zn at 2.06 Å (4 O), Zn at 2.07 Å (4 O)", "from_the_defect_Å": 2.76, "in_the_perfect_film": "Zn at 1.91 Å (4 O), Zn at 1.93 Å (4 O), Zn at 1.98 Å (4 O), Zn at 1.99 Å (4 O)", "moved_from_there_Å": 0.12, "in_the_perfect_film_in_r²SCAN": {"C_Q_MHz": 2.98, "η": 0.51}, "C_Q_MHz": {"r²SCAN": 3.87, "LAK": 3.64, "HSE06": 3.97}, "η": {"r²SCAN": 0.52, "LAK": 0.49, "HSE06": 0.55}}, {"nucleus": "⁶⁷Zn of atom 33", "is": "the most changed metal within 4 Å", "neighbours": "O at 1.81, 1.90 and 1.92 Å; nearest metal Zn at 2.76 Å", "from_the_defect_Å": 2.36, "in_the_perfect_film": "O at 1.91, 1.95, 1.97 and 1.97 Å; nearest metal Zn at 2.74 Å", "moved_from_there_Å": 0.46, "in_the_perfect_film_in_r²SCAN": {"C_Q_MHz": -15.5, "η": 0.77}, "C_Q_MHz": {"r²SCAN": 57.8, "LAK": 58.5, "HSE06": 58.6}, "η": {"r²SCAN": 0.46, "LAK": 0.45, "HSE06": 0.51}}], "other_atoms_within_4_Å": {"columns": "the atom (and its neighbours), its distance from the defect in Å, C_Q in MHz in the perfect film in r²SCAN, the same here in r²SCAN, LAK and HSE06, and η here in r²SCAN", "rows": ["In 0 (4 O, was 5 O) 2.39 192 235 232 -251 0.98", "Zn 66 (4 O) 2.52 -22.6 26.4 26.7 26.9 0.81", "O 138 (In2Zn2) 2.63 3.70 4.78 4.51 4.99 0.69", "Zn 55 (4 O) 2.67 17.6 24.4 24.9 24.6 0.32", "Zn 37 (4 O) 2.87 33.1 31.2 31.9 31.3 0.17", "O 76 (InZn3) 2.90 3.30 3.31 3.06 3.42 0.47", "O 86 (InZn3) 2.93 -3.35 -3.09 -2.91 -3.31 0.35", "O 135 (Zn4) 2.98 -1.39 -1.80 -1.69 -1.84 0.78", "O 145 (InZn3) 3.05 3.53 3.17 3.04 3.25 0.67", "O 93 (InZn3) 3.08 -1.95 2.32 2.13 2.46 0.70", "O 129 (InZn3) 3.30 -1.60 -0.74 -0.70 -0.84 0.62", "O 103 (Zn4) 3.44 -2.05 -2.14 -2.05 -2.21 0.48", "O 101 (InZn3) 3.49 3.80 4.34 4.05 4.52 0.34", "Zn 23 (5 O) 3.57 23.6 18.3 18.7 -18.9 0.99", "Zn 41 (4 O) 3.71 16.7 16.7 17.0 17.1 0.61", "Zn 46 (4 O) 3.81 -17.3 -15.2 -15.5 -15.7 0.97", "Zn 21 (4 O) 3.94 -22.7 -22.2 -22.6 -23.2 0.90"]}, "run_times": ["r²SCAN ground state, with core levels and field gradients, in VASP, 2 runs (152 to 153 atoms): 355 to 727 s each on 16 vCPUs (Intel Xeon).", "LAK ground state, with core levels and field gradients, in VASP (152 atoms): 395 s on 16 vCPUs (Intel Xeon).", "HSE06 ground state, with core levels and field gradients, in VASP (152 atoms): 2,368 s on 16 vCPUs (AMD EPYC)."]}